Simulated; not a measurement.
{"property": "capture of carriers at a defect's level", "host": "anatase TiO₂", "formula": "TiO2", "space_group": "I4_1/amd", "defect": "Ni on a site of Ti", "symbol": "Ni_Ti", "level": "(-1/-2)", "series": ["Capture at the levels of Ni_Ti in anatase TiO₂", "Capture at the (-1/-2) level of Ni_Ti in anatase TiO₂, alone and with a neighbouring defect", "Capture at the (-1/-2) level of defects on a site of Ti in anatase TiO₂", "Capture at the (-1/-2) level of Ni on a cation's site, in several hosts"], "method": "Every value is calculated by DFT, and not measured, in our plane-wave PAW DFT code. Each is under its method's name: the screened hybrid HSE06; DD-r²SCAN, which is r²SCAN with a share of 1/ε∞ = 0.166 of unscreened exact exchange; the middle-range hybrid HISS; or plain r²SCAN, whose gap is too narrow. The cell has 162 sites, on r²SCAN's lattice, with one mean-value k-point and smooth cutoffs centred on 510 eV (HSE06 and HISS) and 540 eV (DD-r²SCAN and r²SCAN). Each charge's start came from a search of many sites, shapes and spins in r²SCAN and HSE06. HSE06 relaxed those starts. To find two states that a downhill path joins, one charge's structure is then given the other charge and relaxed. Each method relaxed both states at those spins, and followed each along the line through the minima, with closed shells kept unpolarised. Lower electronic states were searched for at both minima's structures, and not at the other points. The points take a looser SCF tolerance than the default, which moved a test's energy by under 0.2 meV. Where the carrier leaves its orbital on the defect, the difference of the two curves is extended as a straight line. Levels have Kumagai and Oba's correction (Phys. Rev. B 89, 195205), and count from that method's own band edges. The ions beyond the cell are added, as a second vibration that a point charge displaces, to the relaxation energies, Huang–Rhys factors, light, barriers and cross-sections. Cross-sections follow Alkauskas, Yan and Van de Walle (Phys. Rev. B 90, 075202), on each method's anharmonic curves. All take HSE06's electron–phonon coupling with the bands within 26 meV of the edge, uncorrected for the cell's charge, and a point charge's Sommerfeld factor at HSE06's harmonic mean mass. That analysis is by our own code. There is no spin–orbit coupling, dispersion term, vibrational entropy or narrowing of the gap by vibrations.", "lab_check": {"result": "This kind missed most of the marks that were set before it was compared with measurements. Only its levels passed. The figures are HSE06's, mostly for Si, Ge and GaN, and no gate oxide or silicon nitride was checked.", "levels": "Passed in HSE06 and DD-r²SCAN, and missed in the other two. 55 of 57 were found, and missed by 0.13 eV on average (10% of the gap), and by up to 0.67. DD-r²SCAN's missed by 0.13, HISS's by 0.18 and r²SCAN's by 0.28. Differences within a host missed by 0.14 eV, which is 90% of their mean size, though those over 0.2 eV had the right sign in 93% of pairs. The only three in oxides (Ga₂O₃ and ZnO) were all about 0.4 eV too shallow (34 to 71% of their depth). HSE06's gaps of GaN and AlN are 8% too narrow, and the other hybrids' 5 to 16% too wide. Oxides' gaps may be further off.", "relaxation_energies": "Missed. 20 were too large by 0.17 eV on average (53% of the measured mean), as an offset and not a factor, and the other hybrids' were larger still. In GaN about 0.07 eV of that comes from how the measured ones are defined. Changes within a host were good to 28%, and those over 0.1 eV had the right sign in 96% of pairs. Ten phonon energies were 37% too low, largely as they leave out the ions beyond the cell.", "light": "Missed. All 16 energies were too low, by 0.45 eV on average (17%; DD-r²SCAN's missed by 12% and HISS's by 11%) and by up to 1.3 in ZnO, though changes over 0.2 eV within a host all had the right sign. Ten widths in GaN were within 11% on average, but their order was unreliable.", "cross_sections": "Missed badly. 30 of 44 got a value. The 16 that release under three times their relaxation energy were off by a median factor of 10, and by up to 10⁵. The other 14 were off by a median factor of about 6,000, and by up to 10¹⁰ or more, nearly all too low, as were all 7 at attractive centres.", "barriers": "Missed. The cross-sections' own had a value for only 11, which missed by 0.02 eV on average, or as much as their size. Of the 16 classical barriers on the curves, 8 were under 0.1 eV, and the rest were 0.12 to 2.3 eV. So a high barrier or a small cross-section here doesn't show that the real capture is slow."}, "known_error": "A random sample, of 69 levels of 25 defects, was repeated in HSE06 in a cell about twice as large, at one k-point. In gaps over 2 eV the levels moved by 0.3% of the gap on average, the relaxation energies by 1.5% of their mean and the barriers by 5% of theirs. In narrower gaps those were 1.3%, 7% and 27%, the last mostly in a few cases. Cross-sections typically moved under twofold, but at worst by over 10⁵ (in Ge). By the later, fuller set of those repeats, about one in nine distances between the minima, and one in seven Huang–Rhys factors, moved by 10% or more. Searching 26 crossings in all coordinates changed their barriers by about 20% of their mean, and lowered 5 by over 0.1 eV. In a small cell, VASP's HSE06 repeated 172 sums of the two relaxation energies to 0.3% of their mean in the wider gaps, and to 0.5% in the narrower. In one more it ended in another electronic state, and was 55% higher. A barrier that rests on an extended curve is rough. Searching 47 defects again, with three times the random moves, found a state that was over 0.1 eV lower at 5 of their 154 stable charges (3%), all in oxides.", "definitions": "Q is the mass-weighted distance along the straight line from the higher charge's minimum (x = 0) to the lower's (x = 1). A charge's relaxation energy is its energy at the other's structure above its own minimum. Its phonon energy is from the cell's curvature along Q about that minimum, and its Huang–Rhys factor counts the phonons in its relaxation. A barrier on the curves is the least classical energy at which the two states meet, with the carrier at its band's edge. Tunnelling or a crossing off the line can make a real activation energy far lower, and a repulsive centre's field adds to it. Marcus's is (released − λ)²/4λ, for the mean relaxation energy λ, where the two are within twofold. A capture is inverted if it releases more than the final charge's relaxation energy. Light's energies are vertical ones, between the level and that band's edge. They're given where they lie in the gap and both charges keep the carrier on the defect, and don't show that it glows. A width is at half height, for a Gaussian. It takes one vibration along the line for all those in the cell, and so is narrower than they would give wherever soft and stiff ones both take part. A cross-section is for direct capture by many phonons alone, into one final structure, and is the coefficient over √(3kT/m), with the density-of-states mass. It leaves out capture through excited or hydrogen-like states, other vibrations, Auger capture and light, so a real one can be far larger. The carrier is taken to be in its band, though many oxides trap holes by themselves. A host's atom between the sites, with an empty site beside it, has sometimes just swung aside by about 1 Å, with its bonds whole. A small v is a vacancy.", "notes_with_values_in_HSE06_unless_they_name_another_method": ["In this host HSE06 traps a hole with no defect, about 0.51 eV from its band's edge. So a defect binds one only by as much as its level is deeper than that.", "Some of these results are doubtful; see the notes after them."], "band_gap_eV": {"HSE06": 3.68, "DD-r²SCAN": 3.97, "HISS": 4.47, "r²SCAN": 2.52}, "level_above_valence_band_eV": {"HSE06": 1.56, "DD-r²SCAN": 1.63, "HISS": 1.84, "r²SCAN": 1.29}, "distance_between_the_minima_u½Å": {"HSE06": 1.95, "DD-r²SCAN": 1.93, "HISS": 2.0, "r²SCAN": 1.8}, "longest_move_of_an_atom_Å": {"HSE06": 0.24, "DD-r²SCAN": 0.24, "HISS": 0.25, "r²SCAN": 0.22}, "part_of_each_relaxation_energy_from_ions_beyond_the_cell_eV": 0.24, "states": [{"charge": -1, "net_spin_μB": 1, "structure_in_HSE06": "One Ni lies on a 6-fold site of Ti, with 6 O at 1.85 to 1.99 Å.", "relaxation_is_a_rough_one_from_an_extended_curve_in": "DD-r²SCAN", "relaxation_energy_eV": {"HSE06": 1.24, "DD-r²SCAN": 1.22, "HISS": 1.38, "r²SCAN": 0.97}, "phonon_energy_meV": {"HSE06": 55, "DD-r²SCAN": 54, "HISS": 58, "r²SCAN": 53}, "Huang_Rhys_factor": {"HSE06": 21.0, "DD-r²SCAN": 20.0, "HISS": 22.0, "r²SCAN": 16.0}}, {"charge": -2, "net_spin_μB": 2, "structure_in_HSE06": "One Ni lies on a 6-fold site of Ti, with 6 O at 2.01 to 2.09 Å.", "relaxation_energy_eV": {"HSE06": 1.23, "DD-r²SCAN": 1.21, "HISS": 1.38, "r²SCAN": 0.99}, "phonon_energy_meV": {"HSE06": 43, "DD-r²SCAN": 43, "HISS": 44, "r²SCAN": 41}, "Huang_Rhys_factor": {"HSE06": 26.0, "DD-r²SCAN": 25.0, "HISS": 28.0, "r²SCAN": 21.0}}], "electron_capture": {"reaction": "Ni_Ti(-1) + e⁻ → Ni_Ti(-2)", "centre": "repulsive", "energy_released_eV": {"HSE06": 2.12, "DD-r²SCAN": 2.34, "HISS": 2.62, "r²SCAN": 1.23}, "barrier_on_the_curves_eV": {"r²SCAN": 0.02}, "Marcus's_barrier_eV": {"HSE06": 0.16, "DD-r²SCAN": 0.26, "HISS": 0.28, "r²SCAN": 0.02}, "emitted_light_eV": {"HSE06": 0.89, "DD-r²SCAN": 1.13, "HISS": 1.25, "r²SCAN": 0.24}, "its_width_at_0_K_eV": {"HSE06": 0.63, "DD-r²SCAN": 0.62, "HISS": 0.67}, "absorbed_light_that_frees_the_carrier_eV": {"HSE06": 3.36, "HISS": 4.0, "r²SCAN": 2.21}, "doubts_on_the_cross_section": "The coupling along the line is very weak, as it is where symmetry forbids it, so other vibrations, or a band just past the edge, may carry the capture. With the coupling at Ni_Ti(-1) instead, HSE06 gives under 1e-24 cm².", "direct_multiphonon_cross_section_at_300_K_cm²": {"HSE06": 3e-19, "DD-r²SCAN": 3.2e-20, "HISS": 2.2e-20, "r²SCAN": 8.9e-18}, "its_range_among_the_hybrids_in_decades": 1.1, "in_HSE06": {"coupling_eV_per_u½Å": 0.0026, "coupling_taken_at": "Ni_Ti(-2)", "Sommerfeld_factor_at_300_K": 0.28, "coefficient_at_300_K_cm³_per_s": 3.8e-12, "cross_section_cm²": {"150 K": 1.7e-19, "450 K": 5.2e-19}, "its_activation_energy_near_300_K_eV": 0.03}}, "hole_capture": {"reaction": "Ni_Ti(-2) + h⁺ → Ni_Ti(-1)", "centre": "attractive", "energy_released_eV": {"HSE06": 1.56, "DD-r²SCAN": 1.63, "HISS": 1.84, "r²SCAN": 1.29}, "barrier_rests_on_an_extended_curve_in": "HSE06, DD-r²SCAN, HISS and r²SCAN", "barrier_on_the_curves_eV": {"HSE06": 0.02, "DD-r²SCAN": 0.03, "HISS": 0.05, "r²SCAN": 0.01}, "Marcus's_barrier_eV": {"HSE06": 0.02, "DD-r²SCAN": 0.04, "HISS": 0.04, "r²SCAN": 0.02}, "emitted_light_eV": {"HSE06": 0.31, "HISS": 0.47, "r²SCAN": 0.32}, "absorbed_light_that_frees_the_carrier_eV": {"HSE06": 2.79, "DD-r²SCAN": 2.84, "HISS": 3.22, "r²SCAN": 2.28}, "doubts_on_the_cross_section": "The coupling along the line is very weak, as it is where symmetry forbids it, so other vibrations, or a band just past the edge, may carry the capture. An attractive centre often captures much faster through its hydrogen-like states.", "direct_multiphonon_cross_section_at_300_K_cm²": {"HSE06": 2.9e-17, "DD-r²SCAN": 2.1e-17, "HISS": 1.7e-17, "r²SCAN": 3.3e-17}, "its_range_among_the_hybrids_in_decades": 0.2, "in_HSE06": {"coupling_eV_per_u½Å": 0.0008, "coupling_taken_at": "Ni_Ti(-1)", "Sommerfeld_factor_at_300_K": 8.1, "coefficient_at_300_K_cm³_per_s": 2.8e-10, "cross_section_cm²": {"150 K": 5.3e-17, "450 K": 2.1e-17}, "its_activation_energy_near_300_K_eV": -0.02}}, "agreement_between_methods": {"the_level_lies": {"in the gap's lower half": "HSE06, DD-r²SCAN and HISS", "in the gap's upper half": "r²SCAN"}, "the_lower_barrier_on_the_curves_is": {"the hole's": "HSE06, DD-r²SCAN and HISS", "neither, within 0.05 eV or both too high": "r²SCAN"}, "the_electron's_capture_is": {"inverted": "HSE06, DD-r²SCAN, HISS and r²SCAN"}, "the_hole's_capture_is": {"inverted": "HSE06, DD-r²SCAN, HISS and r²SCAN"}, "range_of_λ_among_the_hybrids_as_percent_of_its_mean": 13}, "atoms_in_HSE06": {"orbital_that_takes_the_carrier": "By Löwdin's projections at x = 0.5 and one k-point, which can make like atoms differ, it has 43% on Ni1 (mostly d), 16% on O1 (mostly p) and 16% on O2 (mostly p), and 0% on the half of the atoms that is furthest from the defect.", "bonds_and_near_distances_that_change_most_Å_from_-1_to_-2": ["O2–Ni1 1.853 → 2.094", "O1–Ni1 1.853 → 2.093", "O1–Ti1 1.948 → 1.858", "Ti2–O2 1.948 → 1.858", "O2–Ti3 1.950 → 1.865", "Ti4–O1 1.950 → 1.865"], "columns": "atom | place at x = 0, in Å from the defect's middle | move to x = 1, in Å | moments at x = 0 and 1, in μB | Bader charges likewise", "nearest_atoms": ["Ni1 | 0.00 0.00 0.00 | 0.00 0.00 0.00 | 0.91 1.71 | 1.59 1.40", "O1 | 0.00 0.00 1.85 | 0.00 0.00 0.24 | -0.05 0.04 | -1.12 -1.19", "O2 | 0.00 0.00 -1.85 | 0.00 0.00 -0.24 | -0.05 0.04 | -1.12 -1.19", "O3 | 0.00 1.95 -0.39 | 0.00 0.02 -0.06 | 0.03 0.03 | -1.15 -1.18", "O4 | -1.95 0.00 0.39 | -0.02 0.00 0.06 | 0.03 0.03 | -1.15 -1.18", "O5 | 1.95 0.00 0.40 | 0.02 0.00 0.05 | 0.03 0.03 | -1.15 -1.18", "O6 | 0.00 -1.95 -0.40 | 0.00 -0.02 -0.05 | 0.03 0.03 | -1.15 -1.18", "Ti1 | 1.89 0.00 2.32 | -0.05 0.00 0.04 | 0.00 0.00 | 2.45 2.44", "Ti2 | 0.00 -1.89 -2.32 | 0.00 0.05 -0.04 | 0.00 0.00 | 2.45 2.44", "Ti3 | 0.00 1.89 -2.32 | 0.01 -0.05 -0.04 | 0.00 0.00 | 2.45 2.44", "Ti4 | -1.89 0.00 2.32 | 0.05 -0.01 0.04 | 0.00 0.00 | 2.45 2.44"]}, "curves_in_HSE06": {"columns": "x | Q in u½Å | the cell's energy in eV above its own minimum, of Ni_Ti(-1) | of Ni_Ti(-2). Brackets mark a point that the curve leaves out, as one charge's electrons are changing their state there or before it, and a dash one that wasn't obtained.", "points": ["-1.13 | -2.21 | 2.645 | –", "-0.88 | -1.71 | 1.438 | (3.792)", "-0.61 | -1.20 | 0.635 | 2.921", "-0.34 | -0.66 | 0.176 | 1.892", "0.00 | 0.00 | 0.000 | 0.985", "0.25 | 0.49 | 0.080 | 0.529", "0.50 | 0.98 | 0.295 | 0.225", "0.75 | 1.47 | 0.613 | 0.054", "1.00 | 1.95 | 0.999 | 0.000", "1.40 | 2.74 | (1.434) | 0.125", "1.88 | 3.68 | – | 0.577", "2.40 | 4.70 | – | 1.375", "2.98 | 5.83 | – | 2.574"]}, "host_crystal": {"primitive_cell_Å": ["-3.7775 0.0000 0.0000", "0.0000 -3.7775 0.0000", "1.8888 1.8888 4.7904"], "supercell_matrix": [[2, -1, 2], [1, -2, -2], [4, 1, 1]], "nearest_image_Å": 12.8, "means_over_directions_in_r²SCAN": {"optical_permittivity": 6.02, "static_permittivity": 47.8, "mean_longitudinal_optical_phonon_meV": 100}, "masses_of_one_band_and_valley_in_HSE06": {"electron": {"density_of_states": 0.86, "harmonic_mean": 0.61}, "hole": {"density_of_states": 1.5, "harmonic_mean": 1.4}}}, "notes_on_the_results": {"notes_with_values_in_HSE06_unless_they_name_another_method": ["At the other charge's structure Ni_Ti(-1) has a lower electronic state than the one whose values are given: by 0.21 eV in HSE06 (net spin 3 μB) and 0.23 eV in HISS (net spin 3 μB).", "In r²SCAN the carrier changes its orbital on the defect between the minima. The curves keep to one orbital, so barriers beyond that change are less sure."]}, "run_times": ["HSE06 relaxation and search for lower electronic states in our DFT code, 3 runs (162 atoms): 32 to 60 s each on one H100.", "HSE06 in our DFT code: both charges' relaxations, the points of both curves, and the searches for lower electronic states (162 atoms): 298 s on one H100.", "HSE06 relaxation of the perfect supercell, and band edges in the primitive cell, in our DFT code (162 atoms): 15 s on one H100.", "HSE06 electron–phonon couplings with the band edges in our DFT code (162 atoms): 239 s on one H100.", "DD-r²SCAN in our DFT code: both charges' relaxations, the points of both curves, and the searches for lower electronic states (162 atoms): 278 s on one H100.", "DD-r²SCAN relaxation of the perfect supercell, and band edges in the primitive cell, in our DFT code (162 atoms): 18 s on one H100.", "HISS in our DFT code: both charges' relaxations, the points of both curves, and the searches for lower electronic states (162 atoms): 433 s on one H100.", "HISS relaxation of the perfect supercell, and band edges in the primitive cell, in our DFT code (162 atoms): 43 s on one H100.", "r²SCAN in our DFT code: both charges' relaxations, the points of both curves, and the searches for lower electronic states (162 atoms): 1,644 s on 32 vCPUs (AMD EPYC 9755).", "r²SCAN relaxation of the perfect supercell, and band edges in the primitive cell, in our DFT code (162 atoms): 27 s on 32 vCPUs (AMD EPYC 9755)."]}